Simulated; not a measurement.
{"formula": "MgWPt6", "space_group": "P4/mmm", "property": "Bader charges", "method": {"name": "r²SCAN, with Bader's analysis of the density", "program": "our DFT code", "known_error": "In our tests on over 100 crystals, our DFT code's and VASP's mean charges of an element differed by 0.01 e in the median, and by about 0.3 e at most, in perchlorates, where our DFT code's match a calculation with all the electrons."}, "notes": ["Sites are numbered by element in the order of the structure's list, and are given only where an element's atoms differ by 0.05 e or more.", "A Bader charge is not an oxidation state: in a salt it's usually smaller, and in an alloy it also counts how the atoms share the space.", "Our own script averages the atoms' charges, and gives any maximum of the density on a bond between two like atoms of a non-metal or metalloid to those atoms.", "Electrons between the atoms, as in an electride, count as an atom's unless the density has a maximum there.", "The values leave out spin–orbit coupling."], "caution": "The crystal's structure or ground state is in some doubt; see the notes after the results.", "values": {"mean_charges_e": {"Mg": 1.65, "W": 1.46, "Pt": -0.52}, "charges_of_unlike_sites_e": {"Pt1": -0.64, "Pt2": -0.4, "Pt3": -0.52}, "mean_basin_volumes_Å3": {"Mg": 5.1, "W": 12.3, "Pt": 17.4}}, "structure": {"cell": {"a": 3.942, "c": 7.853}, "sites": [["Mg", "1a", 0, 0, 0], ["W", "1b", 0, 0, 0.5], ["Pt", "1c", 0.5, 0.5, 0], ["Pt", "1d", 0.5, 0.5, 0.5], ["Pt", "4i", 0, 0.5, 0.2582]], "relaxed_in": "r²SCAN", "starting_structure": "a calculated one from the Open Quantum Materials Database"}, "ground_state": {"method": "r²SCAN", "program": "our DFT code", "energy_above_hull_meV_per_atom": 0, "magnetic_order": "antiferromagnetic", "kind_of_order_is_decided_in_this_method": false}, "notes_on_the_results": {"notes": ["The remaining notes are on the crystal's structure and ground state.", "The magnetic order is undecided, since the lowest states are too close to rank with confidence. DFT often gives a metal weak moments that the real one lacks, so this one's may not be real.", "The moments vanish in a run with spin–orbit coupling, so the magnetic order that is given may exist only without it."]}, "run_times": {"this_property": ["Our DFT code, r²SCAN single point with Bader charges (16 atoms, 392 k-points, spin-polarised): 47 s on 16 vCPUs (AMD EPYC)."]}}